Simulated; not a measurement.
{"material": "amorphous Si₀.₈Zr₀.₂O₁.₄₅N₀.₃₆ on GaN", "family": "amorphous insulators on GaN and silicon carbide", "design": {"channel": "GaN", "host": "Si", "guest": "Zr", "share": 0.2, "nitrogen": 0.2}, "what": "one periodic stack of amorphous Si₀.₈Zr₀.₂O₁.₄₅N₀.₃₆ and GaN(0001), with two interfaces", "formula": "Ga120Zr9H18N138O72Si36", "method": "Quenched from the melt with the learned potential PET-MAD, and partly relaxed in r²SCAN with the channel's inner planes held. The barriers use this stack's line-up, HSE06 edges for the channel, and dielectric-dependent PBE0 edges for the vibrating glass. The channel is two mirrored halves, whose backs are capped with hydrogen and face each other across a gap.", "check_against_measurements": {"summary": "Barriers for holes were compared with 18 photoemission values from three groups, mostly of simple oxides on GaN. A change of insulator within one group's values was 0.63 eV off, against 1.03 eV for predicting no change, but among the metal oxides alone it was hardly better than predicting no change. Barriers for electrons failed the same check (1.6 eV off, no better than no change), and oxynitrides, the interface's own dipole and the other properties are unchecked.", "properties": {"barrier for holes": {"bar": "missed, with an error in a change of 0.63 eV, where 0.5 was allowed and predicting no change gives 1.03", "least_change_taken_as_resolved": "0.65 eV"}}, "failed": {"barrier for electrons": "an error in a change of 1.63 eV, against a bar of 0.50 and 1.60 for predicting no change"}}, "known_limit": "Against 12 measured cases on GaN and SiC, ten of this method's conduction edges were within about 0.8 eV, as often high as low. MgO's was about 3 eV too low, and that of an oxide of Al and Ti 1.5 eV too high. So a change in the barrier for electrons between insulators was no better than predicting none.", "caveats": ["By our own rule, a cell is partly crystallised if its cations' strongest Bragg peak is over half a perfect crystal's. Glassy ones have 0.15 to 0.4 of it, and some lie between.", "The hybrid's gaps of these glasses can miss those of real films by about 2 eV either way. Silica's is 9.9 eV against a measured 8.9 (Afanas'ev and Stesmans, 2000), and MgO's barriers on GaN are 2.3 eV for holes and 0.1 for electrons, against a measured 1.2 and 2.8 (Supardan and colleagues, 2019)."], "against_photoemission": "This very pair wasn't compared. In the check's SiO₂ on GaN, the barrier for holes is within 0.1 eV of the median of 2 series of measurements (whose values span 1.2 eV). Nitrogen moves the valence edge, and this design may miss by another amount.", "quench_ps": 13.8, "partly_crystallised": false, "strongest_bragg_peak_of_the_cations": 0.228, "barriers_ev": {"electrons": 3.264, "holes": 0.355}, "r2scan_gap_at_one_k_point_ev": 1.171, "largest_force_left_ev_angstrom": 0.088, "structure_from_learned_potential": {"lattice_angstrom": [[9.567, 5.524, 0.0], [-9.567, 5.524, 0.0], [0.0, 0.0, 48.174]], "sites_fractional": [["Ga", 0.0002, 0.5036, 0.5774], ["Ga", 0.1616, 0.8462, 0.5801], ["Ga", 0.0036, 0.0091, 0.5833], ["Ga", 0.1763, 0.3571, 0.5843], ["Ga", 0.3198, 0.6533, 0.5829], ["Ga", 0.3373, 0.1785, 0.5835], ["Ga", 0.4994, 0.5085, 0.5794], ["Ga", 0.667, 0.8476, 0.5829], ["Ga", 0.4921, 0.0059, 0.5895], ["Ga", 0.6677, 0.3429, 0.583], ["Ga", 0.8323, 0.6796, 0.581], ["Ga", 0.825, 0.1558, 0.5796], ["N", 0.1633, 0.6752, 0.5697], ["N", 0.3364, 0.0096, 0.5699], ["N", 0.1711, 0.1815, 0.5713], ["N", 0.338, 0.5051, 0.5649], ["N", 0.4886, 0.8352, 0.5733], ["N", 0.5037, 0.3418, 0.5685], ["N", 0.6643, 0.678, 0.5688], ["N", 0.8355, 0.0015, 0.5664], ["N", 0.6616, 0.1684, 0.5724], ["N", 0.8353, 0.5092, 0.5694], ["N", 0.9953, 0.8417, 0.5668], ["N", 0.9942, 0.3318, 0.5706], ["Ga", 0.1681, 0.6692, 0.5281], ["Ga", 0.3355, 0.0025, 0.5292], ["Ga", 0.1677, 0.1688, 0.5298], ["Ga", 0.3339, 0.5001, 0.5265], ["Ga", 0.4982, 0.8339, 0.5304], ["Ga", 0.4996, 0.334, 0.5283], ["Ga", 0.6659, 0.6686, 0.5283], ["Ga", 0.834, 0.999, 0.5272], ["Ga", 0.6644, 0.166, 0.5294], ["Ga", 0.8323, 0.5011, 0.528], ["Ga", 0.9991, 0.8348, 0.5275], ["Ga", 0.0003, 0.3318, 0.5282], ["N", 0.0, 0.5, 0.5152], ["N", 0.1667, 0.8333, 0.5152], ["N", 0.0, 0.0, 0.5152], ["N", 0.1667, 0.3333, 0.5152], ["N", 0.3333, 0.6667, 0.5152], ["N", 0.3333, 0.1667, 0.5152], ["N", 0.5, 0.5, 0.5152], ["N", 0.6667, 0.8333, 0.5152], ["N", 0.5, 0.0, 0.5152], ["N", 0.6667, 0.3333, 0.5152], ["N", 0.8333, 0.6667, 0.5152], ["N", 0.8333, 0.1667, 0.5152], ["Ga", 0.0, 0.5, 0.4746], ["Ga", 0.1667, 0.8333, 0.4746], ["Ga", 0.0, 0.0, 0.4746], ["Ga", 0.1667, 0.3333, 0.4746], ["Ga", 0.3333, 0.6667, 0.4746], ["Ga", 0.3333, 0.1667, 0.4746], ["Ga", 0.5, 0.5, 0.4746], ["Ga", 0.6667, 0.8333, 0.4746], ["Ga", 0.5, 0.0, 0.4746], ["Ga", 0.6667, 0.3333, 0.4746], ["Ga", 0.8333, 0.6667, 0.4746], ["Ga", 0.8333, 0.1667, 0.4746], ["N", 0.1667, 0.6667, 0.4613], ["N", 0.3333, 1.0, 0.4613], ["N", 0.1667, 0.1667, 0.4613], ["N", 0.3333, 0.5, 0.4613], ["N", 0.5, 0.8333, 0.4613], ["N", 0.5, 0.3333, 0.4613], ["N", 0.6667, 0.6667, 0.4613], ["N", 0.8333, 1.0, 0.4613], ["N", 0.6667, 0.1667, 0.4613], ["N", 0.8333, 0.5, 0.4613], ["N", 0.0, 0.8333, 0.4613], ["N", 1.0, 0.3333, 0.4613], ["Ga", 0.1667, 0.6667, 0.4207], ["Ga", 0.3333, 1.0, 0.4207], ["Ga", 0.1667, 0.1667, 0.4207], ["Ga", 0.3333, 0.5, 0.4207], ["Ga", 0.5, 0.8333, 0.4207], ["Ga", 0.5, 0.3333, 0.4207], ["Ga", 0.6667, 0.6667, 0.4207], ["Ga", 0.8333, 1.0, 0.4207], ["Ga", 0.6667, 0.1667, 0.4207], ["Ga", 0.8333, 0.5, 0.4207], ["Ga", 0.0, 0.8333, 0.4207], ["Ga", 1.0, 0.3333, 0.4207], ["N", 0.0, 0.5, 0.4074], ["N", 0.1667, 0.8333, 0.4074], ["N", 0.0, 0.0, 0.4074], ["N", 0.1667, 0.3333, 0.4074], ["N", 0.3333, 0.6667, 0.4074], ["N", 0.3333, 0.1667, 0.4074], ["N", 0.5, 0.5, 0.4074], ["N", 0.6667, 0.8333, 0.4074], ["N", 0.5, 0.0, 0.4074], ["N", 0.6667, 0.3333, 0.4074], ["N", 0.8333, 0.6667, 0.4074], ["N", 0.8333, 0.1667, 0.4074], ["Ga", 0.0, 0.5, 0.3668], ["Ga", 0.1667, 0.8333, 0.3668], ["Ga", 0.0, 0.0, 0.3668], ["Ga", 0.1667, 0.3333, 0.3668], ["Ga", 0.3333, 0.6667, 0.3668], ["Ga", 0.3333, 0.1667, 0.3668], ["Ga", 0.5, 0.5, 0.3668], ["Ga", 0.6667, 0.8333, 0.3668], ["Ga", 0.5, 0.0, 0.3668], ["Ga", 0.6667, 0.3333, 0.3668], ["Ga", 0.8333, 0.6667, 0.3668], ["Ga", 0.8333, 0.1667, 0.3668], ["N", 0.1667, 0.6667, 0.3535], ["N", 0.3333, 1.0, 0.3535], ["N", 0.1667, 0.1667, 0.3535], ["N", 0.3333, 0.5, 0.3535], ["N", 0.5, 0.8333, 0.3535], ["N", 0.5, 0.3333, 0.3535], ["N", 0.6667, 0.6667, 0.3535], ["N", 0.8333, 1.0, 0.3535], ["N", 0.6667, 0.1667, 0.3535], ["N", 0.8333, 0.5, 0.3535], ["N", 0.0, 0.8333, 0.3535], ["N", 1.0, 0.3333, 0.3535], ["H", 0.3333, 1.0, 0.3323], ["H", 0.1667, 0.1667, 0.3323], ["H", 0.3333, 0.5, 0.3323], ["H", 0.5, 0.8333, 0.3323], ["H", 0.6667, 0.6667, 0.3323], ["H", 0.6667, 0.1667, 0.3323], ["H", 0.8333, 0.5, 0.3323], ["H", 0.0, 0.8333, 0.3323], ["H", 1.0, 0.3333, 0.3323], ["Ga", 0.0077, 0.4956, 0.9994], ["Ga", 0.1773, 0.8439, 0.0017], ["Ga", 0.9992, 0.991, 0.9956], ["Ga", 0.1762, 0.3339, 0.0029], ["Ga", 0.3421, 0.6644, 0.9992], ["Ga", 0.3313, 0.1487, 0.002], ["Ga", 0.5045, 0.4922, 0.0019], ["Ga", 0.6682, 0.8168, 0.9984], ["Ga", 0.5173, 0.9965, 0.0005], ["Ga", 0.6738, 0.3254, 0.0012], ["Ga", 0.8379, 0.6508, 0.9974], ["Ga", 0.8465, 0.1629, 0.0003], ["N", 0.1739, 0.6697, 0.0107], ["N", 0.3509, 0.9956, 0.0157], ["N", 0.1665, 0.1592, 0.0117], ["N", 0.3397, 0.4999, 0.0151], ["N", 0.5068, 0.8262, 0.0134], ["N", 0.5021, 0.3197, 0.0125], ["N", 0.6746, 0.6547, 0.0137], ["N", 0.8348, 0.9893, 0.0121], ["N", 0.6804, 0.1649, 0.0139], ["N", 0.8389, 0.4911, 0.0137], ["N", 0.0013, 0.8268, 0.0119], ["N", 0.0095, 0.333, 0.0149], ["Ga", 0.1679, 0.6669, 0.0531], ["Ga", 0.3358, 0.9992, 0.0552], ["Ga", 0.1651, 0.1646, 0.0536], ["Ga", 0.3342, 0.5009, 0.0548], ["Ga", 0.5009, 0.8322, 0.0537], ["Ga", 0.5005, 0.3316, 0.0539], ["Ga", 0.6683, 0.666, 0.0537], ["Ga", 0.8335, 0.998, 0.0529], ["Ga", 0.6685, 0.1665, 0.0542], ["Ga", 0.8342, 0.4999, 0.0539], ["Ga", 0.9988, 0.8325, 0.053], ["Ga", 0.0004, 0.3334, 0.0546], ["N", 0.0, 0.5, 0.0672], ["N", 0.1667, 0.8333, 0.0672], ["N", 0.0, 0.0, 0.0672], ["N", 0.1667, 0.3333, 0.0672], ["N", 0.3333, 0.6667, 0.0672], ["N", 0.3333, 0.1667, 0.0672], ["N", 0.5, 0.5, 0.0672], ["N", 0.6667, 0.8333, 0.0672], ["N", 0.5, 0.0, 0.0672], ["N", 0.6667, 0.3333, 0.0672], ["N", 0.8333, 0.6667, 0.0672], ["N", 0.8333, 0.1667, 0.0672], ["Ga", 0.0, 0.5, 0.1078], ["Ga", 0.1667, 0.8333, 0.1078], ["Ga", 0.0, 0.0, 0.1078], ["Ga", 0.1667, 0.3333, 0.1078], ["Ga", 0.3333, 0.6667, 0.1078], ["Ga", 0.3333, 0.1667, 0.1078], ["Ga", 0.5, 0.5, 0.1078], ["Ga", 0.6667, 0.8333, 0.1078], ["Ga", 0.5, 0.0, 0.1078], ["Ga", 0.6667, 0.3333, 0.1078], ["Ga", 0.8333, 0.6667, 0.1078], ["Ga", 0.8333, 0.1667, 0.1078], ["N", 0.1667, 0.6667, 0.1211], ["N", 0.3333, 1.0, 0.1211], ["N", 0.1667, 0.1667, 0.1211], ["N", 0.3333, 0.5, 0.1211], ["N", 0.5, 0.8333, 0.1211], ["N", 0.5, 0.3333, 0.1211], ["N", 0.6667, 0.6667, 0.1211], ["N", 0.8333, 1.0, 0.1211], ["N", 0.6667, 0.1667, 0.1211], ["N", 0.8333, 0.5, 0.1211], ["N", 0.0, 0.8333, 0.1211], ["N", 1.0, 0.3333, 0.1211], ["Ga", 0.1667, 0.6667, 0.1617], ["Ga", 0.3333, 1.0, 0.1617], ["Ga", 0.1667, 0.1667, 0.1617], ["Ga", 0.3333, 0.5, 0.1617], ["Ga", 0.5, 0.8333, 0.1617], ["Ga", 0.5, 0.3333, 0.1617], ["Ga", 0.6667, 0.6667, 0.1617], ["Ga", 0.8333, 1.0, 0.1617], ["Ga", 0.6667, 0.1667, 0.1617], ["Ga", 0.8333, 0.5, 0.1617], ["Ga", 0.0, 0.8333, 0.1617], ["Ga", 1.0, 0.3333, 0.1617], ["N", 0.0, 0.5, 0.175], ["N", 0.1667, 0.8333, 0.175], ["N", 0.0, 0.0, 0.175], ["N", 0.1667, 0.3333, 0.175], ["N", 0.3333, 0.6667, 0.175], ["N", 0.3333, 0.1667, 0.175], ["N", 0.5, 0.5, 0.175], ["N", 0.6667, 0.8333, 0.175], ["N", 0.5, 0.0, 0.175], ["N", 0.6667, 0.3333, 0.175], ["N", 0.8333, 0.6667, 0.175], ["N", 0.8333, 0.1667, 0.175], ["Ga", 0.0, 0.5, 0.2157], ["Ga", 0.1667, 0.8333, 0.2157], ["Ga", 0.0, 0.0, 0.2157], ["Ga", 0.1667, 0.3333, 0.2157], ["Ga", 0.3333, 0.6667, 0.2157], ["Ga", 0.3333, 0.1667, 0.2157], ["Ga", 0.5, 0.5, 0.2157], ["Ga", 0.6667, 0.8333, 0.2157], ["Ga", 0.5, 0.0, 0.2157], ["Ga", 0.6667, 0.3333, 0.2157], ["Ga", 0.8333, 0.6667, 0.2157], ["Ga", 0.8333, 0.1667, 0.2157], ["N", 0.1667, 0.6667, 0.2289], ["N", 0.3333, 1.0, 0.2289], ["N", 0.1667, 0.1667, 0.2289], ["N", 0.3333, 0.5, 0.2289], ["N", 0.5, 0.8333, 0.2289], ["N", 0.5, 0.3333, 0.2289], ["N", 0.6667, 0.6667, 0.2289], ["N", 0.8333, 1.0, 0.2289], ["N", 0.6667, 0.1667, 0.2289], ["N", 0.8333, 0.5, 0.2289], ["N", 0.0, 0.8333, 0.2289], ["N", 1.0, 0.3333, 0.2289], ["H", 0.3333, 1.0, 0.2501], ["H", 0.1667, 0.1667, 0.2501], ["H", 0.3333, 0.5, 0.2501], ["H", 0.5, 0.8333, 0.2501], ["H", 0.6667, 0.6667, 0.2501], ["H", 0.6667, 0.1667, 0.2501], ["H", 0.8333, 0.5, 0.2501], ["H", 0.0, 0.8333, 0.2501], ["H", 1.0, 0.3333, 0.2501], ["O", 0.222, 0.9991, 0.973], ["Zr", 0.977, 0.0915, 0.9114], ["Zr", 0.3691, 0.8049, 0.668], ["N", 0.6466, 0.7654, 0.9605], ["N", 0.3041, 0.2323, 0.719], ["O", 0.2533, 0.8844, 0.9281], ["O", 0.2228, 0.5073, 0.8154], ["O", 0.1069, 0.8221, 0.7879], ["O", 0.6384, 0.5983, 0.7683], ["O", 0.9845, 0.7785, 0.6596], ["O", 0.3629, 0.6477, 0.9604], ["O", 0.4798, 0.5182, 0.619], ["Si", 0.2196, 0.4512, 0.6865], ["N", 0.3552, 0.4616, 0.7673], ["Zr", 0.5739, 0.432, 0.6449], ["O", 0.8566, 0.8144, 0.8989], ["O", 0.7865, 0.4824, 0.7518], ["Si", 0.9788, 0.1105, 0.7748], ["O", 0.0429, 0.2965, 0.919], ["Zr", 0.4536, 0.2773, 0.808], ["Si", 0.1498, 0.9773, 0.7811], ["O", 0.9796, 0.0592, 0.6182], ["N", 0.3558, 0.0398, 0.8835], ["Si", 0.6437, 0.9456, 0.7667], ["O", 0.0545, 0.5913, 0.766], ["Zr", 0.5801, 0.8772, 0.9363], ["N", 0.8388, 0.6132, 0.9579], ["Si", 0.5367, 0.1154, 0.8804], ["Si", 0.1453, 0.1031, 0.7263], ["Si", 0.2813, 0.0311, 0.9416], ["O", 0.7747, 0.194, 0.6993], ["Si", 0.8255, 0.7455, 0.6495], ["Si", 0.5891, 0.1581, 0.9443], ["O", 0.5457, 0.3252, 0.7722], ["O", 0.6041, 0.4442, 0.829], ["Si", 0.9275, 0.2383, 0.8222], ["O", 0.3162, 0.4405, 0.6609], ["O", 0.2553, 0.0122, 0.6602], ["O", 0.6206, 0.0259, 0.7411], ["O", 0.2901, 0.0999, 0.7911], ["O", 0.1694, 0.9812, 0.7451], ["Si", 0.0874, 0.8596, 0.7189], ["O", 0.4395, 0.712, 0.6426], ["N", 0.227, 0.6061, 0.6815], ["O", 0.7082, 0.969, 0.6144], ["O", 0.3834, 0.2208, 0.6209], ["O", 0.3967, 0.5848, 0.8715], ["N", 0.6333, 0.0727, 0.8566], ["Si", 0.2985, 0.8585, 0.8965], ["O", 0.3072, 0.756, 0.7881], ["O", 0.5642, 0.7795, 0.757], ["N", 0.3857, 0.7741, 0.8423], ["Si", 0.8524, 0.4736, 0.9468], ["N", 0.6597, 0.8401, 0.8675], ["O", 0.8132, 0.0267, 0.7697], ["Si", 0.1409, 0.6979, 0.7911], ["Si", 0.4451, 0.4822, 0.8884], ["O", 0.4427, 0.1589, 0.9449], ["O", 0.3019, 0.3216, 0.8169], ["Zr", 0.8175, 0.3373, 0.8783], ["O", 0.1311, 0.9139, 0.613], ["O", 0.833, 0.4966, 0.8587], ["O", 0.8486, 0.4352, 0.9143], ["Si", 0.5112, 0.629, 0.7738], ["O", 0.9827, 0.3566, 0.8477], ["Si", 0.7535, 0.0187, 0.8613], ["O", 0.9709, 0.9553, 0.9571], ["Si", 0.4695, 0.2679, 0.7063], ["N", 0.5656, 0.0173, 0.9624], ["O", 0.3033, 0.4715, 0.7147], ["O", 0.6137, 0.2813, 0.875], ["N", 0.4849, 0.2571, 0.6705], ["O", 0.7002, 0.3147, 0.9591], ["O", 0.8586, 0.1279, 0.8845], ["O", 0.8073, 0.8795, 0.6561], ["Si", 0.231, 0.3879, 0.7981], ["O", 0.061, 0.3148, 0.6874], ["O", 0.7792, 0.2251, 0.8108], ["O", 0.3852, 0.4962, 0.9188], ["Si", 0.6327, 0.4618, 0.7537], ["Zr", 0.0434, 0.6017, 0.6778], ["Si", 0.8392, 0.012, 0.6361], ["Si", 0.0272, 0.3361, 0.9506], ["O", 0.0616, 0.1588, 0.7445], ["N", 0.2238, 0.5076, 0.612], ["O", 0.1899, 0.3817, 0.9629], ["O", 0.1086, 0.0946, 0.8795], ["O", 0.459, 0.0304, 0.6289], ["N", 0.4458, 0.8394, 0.8989], ["Zr", 0.8161, 0.7827, 0.9408], ["Si", 0.3565, 0.5455, 0.634], ["O", 0.6799, 0.3913, 0.6195], ["O", 0.7759, 0.9607, 0.924], ["O", 0.369, 0.3111, 0.883], ["N", 0.6218, 0.5634, 0.882], ["O", 0.0565, 0.9769, 0.7041], ["Zr", 0.1761, 0.5897, 0.8482], ["Si", 0.9001, 0.2664, 0.6764], ["O", 0.4941, 0.6769, 0.8044], ["O", 0.9208, 0.1867, 0.9647], ["O", 0.1904, 0.7595, 0.6451], ["O", 0.52, 0.9622, 0.6897], ["Si", 0.9446, 0.5798, 0.7426], ["Si", 0.6156, 0.0894, 0.7113], ["Si", 0.4751, 0.7635, 0.8698], ["O", 0.1719, 0.8073, 0.7007], ["O", 0.5368, 0.1778, 0.7183], ["Si", 0.7383, 0.7418, 0.8747], ["O", 0.4497, 0.4476, 0.9662], ["O", 0.8143, 0.7176, 0.6169], ["O", 0.6209, 0.1307, 0.9121], ["Si", 0.3568, 0.5018, 0.9512], ["O", 0.8594, 0.0744, 0.8343], ["O", 0.5055, 0.1405, 0.8217], ["Si", 0.7097, 0.5338, 0.8527], ["Si", 0.4021, 0.1273, 0.6452], ["O", 0.8593, 0.1458, 0.6531], ["O", 0.9593, 0.7321, 0.7346], ["O", 0.2175, 0.1102, 0.9232], ["Si", 0.4379, 0.7892, 0.8091], ["O", 0.7153, 0.6039, 0.6651], ["O", 0.0815, 0.6402, 0.8216], ["O", 0.016, 0.9951, 0.7861], ["O", 0.918, 0.4087, 0.6624], ["N", 0.5376, 0.4318, 0.7233], ["Si", 0.2666, 0.1419, 0.8893], ["Si", 0.3692, 0.3998, 0.734], ["Si", 0.1389, 0.8737, 0.6442], ["O", 0.7985, 0.7053, 0.8471], ["N", 0.5758, 0.9526, 0.7991], ["Si", 0.6222, 0.098, 0.82], ["N", 0.0443, 0.2592, 0.7951], ["O", 0.1795, 0.7211, 0.8809], ["O", 0.9699, 0.5206, 0.7142], ["N", 0.9899, 0.4622, 0.9604]]}, "structure_after_r2scan": {"lattice_angstrom": [[9.567, 5.524, 0.0], [-9.567, 5.524, 0.0], [0.0, 0.0, 48.174]], "sites_fractional": [["Ga", 0.001, 0.5024, 0.5797], ["Ga", 0.1585, 0.8466, 0.5802], ["Ga", 0.0024, 0.0073, 0.5846], ["Ga", 0.1687, 0.3527, 0.5842], ["Ga", 0.3165, 0.6525, 0.5828], ["Ga", 0.3349, 0.1773, 0.5834], ["Ga", 0.4935, 0.5057, 0.5797], ["Ga", 0.6672, 0.8466, 0.5827], ["Ga", 0.49, 0.0054, 0.5895], ["Ga", 0.6657, 0.3437, 0.5835], ["Ga", 0.8277, 0.6786, 0.581], ["Ga", 0.8189, 0.1491, 0.5818], ["N", 0.1614, 0.6759, 0.5697], ["N", 0.3342, 0.0085, 0.57], ["N", 0.1683, 0.1791, 0.5713], ["N", 0.3325, 0.5026, 0.5651], ["N", 0.488, 0.8344, 0.5735], ["N", 0.5011, 0.3413, 0.5685], ["N", 0.6583, 0.6734, 0.5684], ["N", 0.8343, 0.999, 0.5664], ["N", 0.659, 0.1687, 0.5725], ["N", 0.8356, 0.5096, 0.5702], ["N", 0.992, 0.8397, 0.5667], ["N", 0.9878, 0.3279, 0.5707], ["Ga", 0.167, 0.6688, 0.5283], ["Ga", 0.3353, 0.0022, 0.5293], ["Ga", 0.1668, 0.1684, 0.53], ["Ga", 0.3335, 0.4997, 0.5266], ["Ga", 0.4981, 0.8338, 0.5304], ["Ga", 0.4995, 0.334, 0.5285], ["Ga", 0.6651, 0.6679, 0.5282], ["Ga", 0.8343, 0.9991, 0.5275], ["Ga", 0.6644, 0.1662, 0.53], ["Ga", 0.8331, 0.5015, 0.5287], ["Ga", 0.9985, 0.8347, 0.5276], ["Ga", 0.9988, 0.3311, 0.5288], ["N", 0.0, 0.5, 0.5152], ["N", 0.1667, 0.8333, 0.5152], ["N", 0.0, 0.0, 0.5152], ["N", 0.1667, 0.3333, 0.5152], ["N", 0.3333, 0.6667, 0.5152], ["N", 0.3333, 0.1667, 0.5152], ["N", 0.5, 0.5, 0.5152], ["N", 0.6667, 0.8333, 0.5152], ["N", 0.5, 0.0, 0.5152], ["N", 0.6667, 0.3333, 0.5152], ["N", 0.8333, 0.6667, 0.5152], ["N", 0.8333, 0.1667, 0.5152], ["Ga", 0.0, 0.5, 0.4746], ["Ga", 0.1667, 0.8333, 0.4746], ["Ga", 0.0, 0.0, 0.4746], ["Ga", 0.1667, 0.3333, 0.4746], ["Ga", 0.3333, 0.6667, 0.4746], ["Ga", 0.3333, 0.1667, 0.4746], ["Ga", 0.5, 0.5, 0.4746], ["Ga", 0.6667, 0.8333, 0.4746], ["Ga", 0.5, 0.0, 0.4746], ["Ga", 0.6667, 0.3333, 0.4746], ["Ga", 0.8333, 0.6667, 0.4746], ["Ga", 0.8333, 0.1667, 0.4746], ["N", 0.1667, 0.6667, 0.4613], ["N", 0.3333, 1.0, 0.4613], ["N", 0.1667, 0.1667, 0.4613], ["N", 0.3333, 0.5, 0.4613], ["N", 0.5, 0.8333, 0.4613], ["N", 0.5, 0.3333, 0.4613], ["N", 0.6667, 0.6667, 0.4613], ["N", 0.8333, 1.0, 0.4613], ["N", 0.6667, 0.1667, 0.4613], ["N", 0.8333, 0.5, 0.4613], ["N", 0.0, 0.8333, 0.4613], ["N", 1.0, 0.3333, 0.4613], ["Ga", 0.1667, 0.6667, 0.4207], ["Ga", 0.3333, 1.0, 0.4207], ["Ga", 0.1667, 0.1667, 0.4207], ["Ga", 0.3333, 0.5, 0.4207], ["Ga", 0.5, 0.8333, 0.4207], ["Ga", 0.5, 0.3333, 0.4207], ["Ga", 0.6667, 0.6667, 0.4207], ["Ga", 0.8333, 1.0, 0.4207], ["Ga", 0.6667, 0.1667, 0.4207], ["Ga", 0.8333, 0.5, 0.4207], ["Ga", 0.0, 0.8333, 0.4207], ["Ga", 1.0, 0.3333, 0.4207], ["N", 0.0, 0.5, 0.4074], ["N", 0.1667, 0.8333, 0.4074], ["N", 0.0, 0.0, 0.4074], ["N", 0.1667, 0.3333, 0.4074], ["N", 0.3333, 0.6667, 0.4074], ["N", 0.3333, 0.1667, 0.4074], ["N", 0.5, 0.5, 0.4074], ["N", 0.6667, 0.8333, 0.4074], ["N", 0.5, 0.0, 0.4074], ["N", 0.6667, 0.3333, 0.4074], ["N", 0.8333, 0.6667, 0.4074], ["N", 0.8333, 0.1667, 0.4074], ["Ga", 0.0, 0.5, 0.3668], ["Ga", 0.1667, 0.8333, 0.3668], ["Ga", 0.0, 0.0, 0.3668], ["Ga", 0.1667, 0.3333, 0.3668], ["Ga", 0.3333, 0.6667, 0.3668], ["Ga", 0.3333, 0.1667, 0.3668], ["Ga", 0.5, 0.5, 0.3668], ["Ga", 0.6667, 0.8333, 0.3668], ["Ga", 0.5, 0.0, 0.3668], ["Ga", 0.6667, 0.3333, 0.3668], ["Ga", 0.8333, 0.6667, 0.3668], ["Ga", 0.8333, 0.1667, 0.3668], ["N", 0.1667, 0.6667, 0.3535], ["N", 0.3333, 1.0, 0.3535], ["N", 0.1667, 0.1667, 0.3535], ["N", 0.3333, 0.5, 0.3535], ["N", 0.5, 0.8333, 0.3535], ["N", 0.5, 0.3333, 0.3535], ["N", 0.6667, 0.6667, 0.3535], ["N", 0.8333, 1.0, 0.3535], ["N", 0.6667, 0.1667, 0.3535], ["N", 0.8333, 0.5, 0.3535], ["N", 0.0, 0.8333, 0.3535], ["N", 1.0, 0.3333, 0.3535], ["H", 0.3333, 1.0, 0.3323], ["H", 0.1667, 0.1667, 0.3323], ["H", 0.3333, 0.5, 0.3323], ["H", 0.5, 0.8333, 0.3323], ["H", 0.6667, 0.6667, 0.3323], ["H", 0.6667, 0.1667, 0.3323], ["H", 0.8333, 0.5, 0.3323], ["H", 0.0, 0.8333, 0.3323], ["H", 1.0, 0.3333, 0.3323], ["Ga", 0.003, 0.495, 0.999], ["Ga", 0.1736, 0.844, 0.0015], ["Ga", 0.9955, 0.9884, 0.996], ["Ga", 0.1725, 0.3339, 0.0026], ["Ga", 0.3384, 0.6647, 0.9995], ["Ga", 0.328, 0.1497, 0.0013], ["Ga", 0.5016, 0.4929, 0.0013], ["Ga", 0.6647, 0.8173, 0.9981], ["Ga", 0.5129, 0.9965, 0.0003], ["Ga", 0.6706, 0.3249, 0.0007], ["Ga", 0.8341, 0.6505, 0.997], ["Ga", 0.8437, 0.1624, 0.0003], ["N", 0.1701, 0.6692, 0.0108], ["N", 0.3472, 0.9965, 0.0155], ["N", 0.1639, 0.1601, 0.0118], ["N", 0.3366, 0.4997, 0.015], ["N", 0.5037, 0.8269, 0.0134], ["N", 0.4997, 0.3205, 0.0122], ["N", 0.6715, 0.6551, 0.0134], ["N", 0.832, 0.9894, 0.0123], ["N", 0.6774, 0.1647, 0.0137], ["N", 0.8354, 0.4906, 0.0135], ["N", 0.9979, 0.8251, 0.0123], ["N", 0.0068, 0.3334, 0.0147], ["Ga", 0.1672, 0.6669, 0.053], ["Ga", 0.3357, 0.9994, 0.055], ["Ga", 0.1648, 0.165, 0.0534], ["Ga", 0.3338, 0.5007, 0.0546], ["Ga", 0.5009, 0.8326, 0.0535], ["Ga", 0.5003, 0.3318, 0.0536], ["Ga", 0.6681, 0.666, 0.0534], ["Ga", 0.8329, 0.9979, 0.0528], ["Ga", 0.6683, 0.1665, 0.0539], ["Ga", 0.8337, 0.4998, 0.0536], ["Ga", 0.9982, 0.832, 0.053], ["Ga", 0.0002, 0.3336, 0.0543], ["N", 0.0, 0.5, 0.0672], ["N", 0.1667, 0.8333, 0.0672], ["N", 0.0, 0.0, 0.0672], ["N", 0.1667, 0.3333, 0.0672], ["N", 0.3333, 0.6667, 0.0672], ["N", 0.3333, 0.1667, 0.0672], ["N", 0.5, 0.5, 0.0672], ["N", 0.6667, 0.8333, 0.0672], ["N", 0.5, 0.0, 0.0672], ["N", 0.6667, 0.3333, 0.0672], ["N", 0.8333, 0.6667, 0.0672], ["N", 0.8333, 0.1667, 0.0672], ["Ga", 0.0, 0.5, 0.1078], ["Ga", 0.1667, 0.8333, 0.1078], ["Ga", 0.0, 0.0, 0.1078], ["Ga", 0.1667, 0.3333, 0.1078], ["Ga", 0.3333, 0.6667, 0.1078], ["Ga", 0.3333, 0.1667, 0.1078], ["Ga", 0.5, 0.5, 0.1078], ["Ga", 0.6667, 0.8333, 0.1078], ["Ga", 0.5, 0.0, 0.1078], ["Ga", 0.6667, 0.3333, 0.1078], ["Ga", 0.8333, 0.6667, 0.1078], ["Ga", 0.8333, 0.1667, 0.1078], ["N", 0.1667, 0.6667, 0.1211], ["N", 0.3333, 1.0, 0.1211], ["N", 0.1667, 0.1667, 0.1211], ["N", 0.3333, 0.5, 0.1211], ["N", 0.5, 0.8333, 0.1211], ["N", 0.5, 0.3333, 0.1211], ["N", 0.6667, 0.6667, 0.1211], ["N", 0.8333, 1.0, 0.1211], ["N", 0.6667, 0.1667, 0.1211], ["N", 0.8333, 0.5, 0.1211], ["N", 0.0, 0.8333, 0.1211], ["N", 1.0, 0.3333, 0.1211], ["Ga", 0.1667, 0.6667, 0.1617], ["Ga", 0.3333, 1.0, 0.1617], ["Ga", 0.1667, 0.1667, 0.1617], ["Ga", 0.3333, 0.5, 0.1617], ["Ga", 0.5, 0.8333, 0.1617], ["Ga", 0.5, 0.3333, 0.1617], ["Ga", 0.6667, 0.6667, 0.1617], ["Ga", 0.8333, 1.0, 0.1617], ["Ga", 0.6667, 0.1667, 0.1617], ["Ga", 0.8333, 0.5, 0.1617], ["Ga", 0.0, 0.8333, 0.1617], ["Ga", 1.0, 0.3333, 0.1617], ["N", 0.0, 0.5, 0.175], ["N", 0.1667, 0.8333, 0.175], ["N", 0.0, 0.0, 0.175], ["N", 0.1667, 0.3333, 0.175], ["N", 0.3333, 0.6667, 0.175], ["N", 0.3333, 0.1667, 0.175], ["N", 0.5, 0.5, 0.175], ["N", 0.6667, 0.8333, 0.175], ["N", 0.5, 0.0, 0.175], ["N", 0.6667, 0.3333, 0.175], ["N", 0.8333, 0.6667, 0.175], ["N", 0.8333, 0.1667, 0.175], ["Ga", 0.0, 0.5, 0.2157], ["Ga", 0.1667, 0.8333, 0.2157], ["Ga", 0.0, 0.0, 0.2157], ["Ga", 0.1667, 0.3333, 0.2157], ["Ga", 0.3333, 0.6667, 0.2157], ["Ga", 0.3333, 0.1667, 0.2157], ["Ga", 0.5, 0.5, 0.2157], ["Ga", 0.6667, 0.8333, 0.2157], ["Ga", 0.5, 0.0, 0.2157], ["Ga", 0.6667, 0.3333, 0.2157], ["Ga", 0.8333, 0.6667, 0.2157], ["Ga", 0.8333, 0.1667, 0.2157], ["N", 0.1667, 0.6667, 0.2289], ["N", 0.3333, 1.0, 0.2289], ["N", 0.1667, 0.1667, 0.2289], ["N", 0.3333, 0.5, 0.2289], ["N", 0.5, 0.8333, 0.2289], ["N", 0.5, 0.3333, 0.2289], ["N", 0.6667, 0.6667, 0.2289], ["N", 0.8333, 1.0, 0.2289], ["N", 0.6667, 0.1667, 0.2289], ["N", 0.8333, 0.5, 0.2289], ["N", 0.0, 0.8333, 0.2289], ["N", 1.0, 0.3333, 0.2289], ["H", 0.3333, 1.0, 0.2501], ["H", 0.1667, 0.1667, 0.2501], ["H", 0.3333, 0.5, 0.2501], ["H", 0.5, 0.8333, 0.2501], ["H", 0.6667, 0.6667, 0.2501], ["H", 0.6667, 0.1667, 0.2501], ["H", 0.8333, 0.5, 0.2501], ["H", 0.0, 0.8333, 0.2501], ["H", 1.0, 0.3333, 0.2501], ["O", 0.2117, 0.9979, 0.9733], ["Zr", 0.9554, 0.0882, 0.9091], ["Zr", 0.3606, 0.8103, 0.6653], ["N", 0.6352, 0.7625, 0.9605], ["N", 0.2804, 0.2327, 0.7178], ["O", 0.2373, 0.8823, 0.9283], ["O", 0.1999, 0.5027, 0.816], ["O", 0.1152, 0.8443, 0.7886], ["O", 0.6198, 0.5978, 0.768], ["O", 0.9695, 0.7842, 0.6574], ["O", 0.3547, 0.6484, 0.9608], ["O", 0.4627, 0.5124, 0.6191], ["Si", 0.2056, 0.4595, 0.6871], ["N", 0.3367, 0.4568, 0.7681], ["Zr", 0.5607, 0.4317, 0.6452], ["O", 0.8419, 0.8224, 0.8979], ["O", 0.7683, 0.4822, 0.7497], ["Si", 0.9566, 0.1087, 0.7743], ["O", 0.0304, 0.2927, 0.9185], ["Zr", 0.433, 0.2803, 0.8076], ["Si", 0.1377, 0.9889, 0.7788], ["O", 0.978, 0.0753, 0.6182], ["N", 0.3364, 0.0375, 0.8838], ["Si", 0.6216, 0.9424, 0.7667], ["O", 0.0362, 0.6065, 0.7649], ["Zr", 0.5626, 0.8709, 0.9363], ["N", 0.8261, 0.6092, 0.9577], ["Si", 0.5161, 0.1157, 0.88], ["Si", 0.1202, 0.1046, 0.7246], ["Si", 0.267, 0.0299, 0.9415], ["O", 0.7534, 0.1988, 0.6991], ["Si", 0.8123, 0.7562, 0.6479], ["Si", 0.575, 0.1553, 0.9438], ["O", 0.5406, 0.329, 0.7735], ["O", 0.5806, 0.445, 0.8295], ["Si", 0.9004, 0.2362, 0.8211], ["O", 0.2996, 0.4426, 0.6615], ["O", 0.2423, 0.0149, 0.66], ["O", 0.6017, 0.0229, 0.7405], ["O", 0.2767, 0.1256, 0.7839], ["O", 0.1417, 0.9795, 0.7428], ["Si", 0.0575, 0.8607, 0.717], ["O", 0.4282, 0.7117, 0.6407], ["N", 0.2175, 0.6154, 0.6804], ["O", 0.7133, 0.9932, 0.6127], ["O", 0.3781, 0.2206, 0.6208], ["O", 0.3789, 0.5826, 0.8713], ["N", 0.6112, 0.074, 0.8558], ["Si", 0.28, 0.8555, 0.8965], ["O", 0.2882, 0.7465, 0.7874], ["O", 0.5425, 0.7763, 0.7573], ["N", 0.3633, 0.7709, 0.8421], ["Si", 0.8412, 0.4706, 0.9463], ["N", 0.6382, 0.8398, 0.8673], ["O", 0.7907, 0.0217, 0.7699], ["Si", 0.1268, 0.7061, 0.7904], ["Si", 0.4291, 0.4824, 0.8882], ["O", 0.4291, 0.1571, 0.9454], ["O", 0.2754, 0.3147, 0.8181], ["Zr", 0.7948, 0.3371, 0.877], ["O", 0.1245, 0.9235, 0.6121], ["O", 0.813, 0.4984, 0.8582], ["O", 0.835, 0.4313, 0.9139], ["Si", 0.4915, 0.6262, 0.7741], ["O", 0.9547, 0.3535, 0.8466], ["Si", 0.7293, 0.0174, 0.8603], ["O", 0.954, 0.9404, 0.9587], ["Si", 0.4472, 0.265, 0.7068], ["N", 0.5526, 0.0144, 0.9619], ["O", 0.2872, 0.4768, 0.7154], ["O", 0.5915, 0.2819, 0.875], ["N", 0.471, 0.2574, 0.6707], ["O", 0.6894, 0.311, 0.9589], ["O", 0.8367, 0.125, 0.8836], ["O", 0.7962, 0.8908, 0.6551], ["Si", 0.2069, 0.3823, 0.7989], ["O", 0.0446, 0.327, 0.6886], ["O", 0.7519, 0.2226, 0.8097], ["O", 0.3754, 0.5008, 0.9189], ["Si", 0.6156, 0.4615, 0.7538], ["Zr", 0.0319, 0.6085, 0.6774], ["Si", 0.8377, 0.0284, 0.6362], ["Si", 0.0176, 0.3336, 0.9501], ["O", 0.0364, 0.1573, 0.7436], ["N", 0.2096, 0.5043, 0.6113], ["O", 0.181, 0.3821, 0.9627], ["O", 0.0927, 0.0923, 0.8792], ["O", 0.4461, 0.0258, 0.6297], ["N", 0.4251, 0.8339, 0.899], ["Zr", 0.8026, 0.7782, 0.9402], ["Si", 0.3406, 0.5425, 0.634], ["O", 0.6718, 0.3999, 0.6194], ["O", 0.7586, 0.9596, 0.9247], ["O", 0.3513, 0.3108, 0.8836], ["N", 0.6066, 0.5666, 0.8823], ["O", 0.0295, 0.9799, 0.7021], ["Zr", 0.1518, 0.5912, 0.8475], ["Si", 0.8838, 0.2757, 0.6772], ["O", 0.4763, 0.6744, 0.8049], ["O", 0.914, 0.185, 0.9648], ["O", 0.1769, 0.7635, 0.6436], ["O", 0.5041, 0.9636, 0.6888], ["Si", 0.9252, 0.5854, 0.7411], ["Si", 0.5953, 0.0892, 0.7113], ["Si", 0.4532, 0.7597, 0.8697], ["O", 0.1428, 0.8089, 0.699], ["O", 0.5091, 0.1698, 0.7185], ["Si", 0.7208, 0.7452, 0.8742], ["O", 0.4398, 0.4467, 0.9661], ["O", 0.8063, 0.7428, 0.6147], ["O", 0.6027, 0.1298, 0.9113], ["Si", 0.3475, 0.502, 0.9513], ["O", 0.8346, 0.0732, 0.8333], ["O", 0.4748, 0.1352, 0.821], ["Si", 0.6902, 0.5368, 0.8524], ["Si", 0.3919, 0.1274, 0.6457], ["O", 0.8525, 0.1567, 0.6539], ["O", 0.9297, 0.7327, 0.7325], ["O", 0.2033, 0.1096, 0.9234], ["Si", 0.4178, 0.785, 0.8091], ["O", 0.7004, 0.6135, 0.6628], ["O", 0.0609, 0.6434, 0.8203], ["O", 0.9987, 0.9959, 0.7853], ["O", 0.8989, 0.4145, 0.6621], ["N", 0.5154, 0.4269, 0.724], ["Si", 0.2501, 0.141, 0.8894], ["Si", 0.3483, 0.3986, 0.7343], ["Si", 0.1266, 0.8788, 0.6435], ["O", 0.7795, 0.7076, 0.8465], ["N", 0.5518, 0.95, 0.7987], ["Si", 0.595, 0.0959, 0.8193], ["N", 0.02, 0.2566, 0.7948], ["O", 0.1584, 0.7184, 0.8811], ["O", 0.9583, 0.5265, 0.7135], ["N", 0.9786, 0.4587, 0.96]]}, "definitions": "The barrier for holes is the channel's valence edge less the insulator's, and that for electrons is the insulator's conduction edge less the channel's. By our own rule, the glass's valence edge passes over one filled level for every 20 anions, which in oxides usually puts it 0.2 to 0.7 eV under the highest, and with nitrogen can put it further. Its conduction edge passes over up to as many empty levels that are spread over fewer than ten atoms.", "run_times": ["r²SCAN and HSE06 on the channel's crystal (4 atoms): 11 s on 16 vCPUs (Intel Xeon).", "melt, quench and vibrations of the glass with PET-MAD, 6 runs (113 atoms): 1,919 to 2,531 s each on 4 vCPUs (AMD EPYC).", "r²SCAN relaxation of the glass in the DFT code, 6 runs (113 atoms): 293 to 877 s each on 16 vCPUs (Intel Xeon).", "levels of the glass in the DFT code, once with HSE06 and twice with dielectric-dependent PBE0, 6 runs (113 atoms): 265 to 465 s each on 16 vCPUs (Intel Xeon).", "melt and quench of the insulator on the channel with PET-MAD, 10 runs (303 atoms): 1,390 to 2,240 s each on 16 vCPUs (AMD EPYC).", "r²SCAN relaxation of the stack in the DFT code, 10 runs (393 atoms): 470 to 1,534 s each on 16 vCPUs (Intel Xeon)."]}